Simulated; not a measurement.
{"step": "Ru(tmm)(CO)3* → Ru(CO)3* + tmm*", "covered_by": "H*, 12 in the cell, or 7.5 a nm²", "abbreviations": {"tmm": "trimethylenemethane, C4H6"}, "face": "Ru(0001)", "about": "Part of a network of reactions for the thermal atomic layer deposition of Ru on itself. The slab was cut from the crystal at rev-vdW-DF2's lattice (a = 2.711, c = 4.276 Å), and is 6.4 Å thick, with its lowest 50% of atoms held. In rev-vdW-DF2's tests of this slab with Cl, CO and an adatom, a finer k-mesh than the energies' moved an energy of adsorption by up to 0.01 eV (0.5%), a wider cell (where the site was the same) by 0.01 eV (0.6%), and more held layers by 0.07 eV (3.3%), where the percentages are of those energies' mean size.", "method": "Plane-wave PAW DFT in our DFT code. rev-vdW-DF2 made the structures and vibrations, from starts that learned potentials proposed, and r²SCAN+rVV10, optB88-vdW and RPBE are single points on those structures. optB88-vdW is close kin to rev-vdW-DF2, so their agreement shows little. RPBE has no dispersion, so it binds large fragments too weakly, to the slab and to each other. A star marks what is adsorbed. Energies are electronic, with no zero-point energy unless they say so. PET-MAD ran with D3 dispersion. The slab is Ru100, with its lowest 50 atoms held, in a cell of 1.59 nm² by 25 Å, with a dipole correction. Its k-mesh is 2×2 shifted for structures and 3×3 shifted for energies, which are extrapolated from a Gaussian smearing of 0.2 eV. Each energy had a search for lower electronic states. rev-vdW-DF2's also tested for a magnet, and the other methods have spin only where it found one. In a bond or a structure the slab's atoms are marked (s) and the layer's (l), and z is from the slab's highest atom under the layer alone. Atoms count as bonded within 1.22 times the sum of their covalent radii plus 0.1 Å, and hollows of different stacking aren't told apart. Wavenumbers are with the slab held still, so by the reduced mass the stretch of a bond to one of its atoms is too low, by up to about half where that atom is much the lighter. The layer is held still too, so the stretch of a heavy atom's bond to one of its light atoms can be several times too low. The layer's copies are spectators, and whatever the equation names is added to them. Every structure has that same count, which stay whole on the slab but are arranged anew, and its energy is taken against the layer alone, as its own search arranged it, which needn't be the lowest way. What is added can squeeze the spectators into the rest of a small cell, which can cost more than on a wide face at this coverage. Only a metal atom that is added, bare or in a complex, may bond to spectators, and not if one of its ligands is their like. Any other bond to one counts as another species, and so as another step. Whether such a layer would form, or last at a process's temperature, isn't tested here. Each reactant and product is at its lowest found, in a cell of its own with the whole layer. But Ru(tmm)(CO)3* was sought by landing the free molecule, so a lower form may lie behind a barrier. A path may pass through such a form, and the values still count from the given one.", "the_layer_alone_in_rev-vdW-DF2": {"copies_by_their_bonds": {"H to 3 Ru": 12}}, "search": "The learned potential PET-MAD began 32 scans, tried tops in 128 further arrangements of the spectators, and refined the lowest. DFT tried 3 of its lowest paths, and a lower one may exist. Moves between sites, of the spectators too, are taken to be faster than the step.", "known_errors": ["Against 15 barriers of small molecules on Ru, Rh, Ir and NiAl, derived from measurements (three are those of functionals that match molecular beams, one of them RPBE), the mean absolute error was 0.41 eV (46% of the mean size) in rev-vdW-DF2, 0.50 (55%) in r²SCAN+rVV10, 0.35 (39%) in optB88-vdW and 0.16 (18%) in RPBE. On average rev-vdW-DF2 put the 7 from the gas 0.56 eV (77%) too low, the 5 splittings on the surface 0.29 eV (31%) too low and the 3 recombinations 0.28 eV (22%) too high. In rev-vdW-DF2, 29 differences between them of over 0.2 eV (0.87 on average) were 58% off, and 86% had the right sign. So rev-vdW-DF2 missed our pass mark (0.2 eV and 25%, with differences under 50% off and 85% right in sign). RPBE met it. Trends between faces are barely tested. No measured case had a halogen, a precursor or a large ligand, or was on Mo or a silicide.", "In all 26 whole reactions that were checked against tabulated enthalpies (of metal halides, carbonyls and RuO₄), all four methods put the way from the gaseous precursor to the film too far uphill, by a mean 1.6 to 1.9 eV a molecule (47% to 57% of the mean size). Their spread doesn't show this error, and how it's shared among the steps is unknown.", "That check is of clean faces. Among spectators only two values were checked, water's binding among O on Ru and CO's barrier to burning among O on Rh (with 0.44 of a layer, against the measured 0.5), and the mean absolute error was 0.18 eV (20% of the mean size) in rev-vdW-DF2, 0.33 (37%) in r²SCAN+rVV10, 0.18 (21%) in optB88-vdW and 0.27 (30%) in RPBE. These are too few for a pass.", "A lower arrangement may exist. A fragment that is no step's reactant has seldom had such a start.", "Of 161 random states and tops on covered faces, a search twice as long from another seed found one lower by over 0.1 eV for 29 (18%), by 1.12 eV at most, and only a higher one for 25. It found one for 1 of the 2 that had none.", "In 14 random cases with no spin in the narrower cells, VASP's r²SCAN+rVV10 gave the saddles' heights over their two ends within 0.008 eV of this program's on average (1.0% of their mean size), and 0.04 eV at worst."], "outcome": "The top is a saddle that was converged on DFT's forces, with a negative curvature along its mode. DFT relaxations from its two sides gave the structures before and after it. Those could stop at 0.05 eV/Å, so either may be a shelf and no true minimum. It's the highest point of a path of several stages, not all of which DFT followed. The reactants are still whole on both sides of this saddle, so it only changes how they're bound. ", "top_above_the_reactants_eV": {"covered": {"rev-vdW-DF2": 0.4, "r²SCAN+rVV10": 0.41, "optB88-vdW": 0.45, "RPBE": 0.59, "range": "0.19 eV, 41% of their mean size (0.05 eV without RPBE)"}, "clean": {"rev-vdW-DF2": 0.41, "r²SCAN+rVV10": 0.39, "optB88-vdW": 0.49, "RPBE": 0.68}}, "top_above_the_free_molecule_eV": {"covered": {"rev-vdW-DF2": -2.71, "r²SCAN+rVV10": -3.25, "optB88-vdW": -2.48, "RPBE": -0.13, "range": "3.12 eV, 146% of their mean size (0.77 eV without RPBE)", "signs": "agree"}, "clean": {"rev-vdW-DF2": -2.99, "r²SCAN+rVV10": -3.6, "optB88-vdW": -2.72, "RPBE": -0.39}}, "rise_of_the_top_from_the_clean_face_eV": {"rev-vdW-DF2": 0.28, "r²SCAN+rVV10": 0.35, "optB88-vdW": 0.24, "RPBE": 0.27, "range": "0.11 eV, 39% of their mean size (0.11 eV without RPBE)", "signs": "agree"}, "entrance": "PET-MAD pressed the molecule through the layer onto the slab and lifted it off in several ways, and DFT relaxed only the highest point of the lowest one or two, with the height of its centre held and springs that keep its bonds from stretching far, which can raise it. A point whose layer then moved by over 0.8 Å is passed over, so the easiest way in may be lower. It lay 3.6 Å from the slab, and at -0.35 eV against the free molecule in rev-vdW-DF2. So no clear barrier over the gas was seen, but the potential may hide one further in.", "rates": {"about": "By transition-state theory, at kT/h over the highest in free energy of the top and the two sides, with no tunnelling, diffusion or count of equivalent paths. Where two fragments meet, a constant is per site, and is to be multiplied by both coverages. The adsorbate's atoms vibrate harmonically on a rigid slab, with imaginary modes and those under 50 cm⁻¹ raised to that, which understates the entropy of what is loosely bound. They leave out the layer's own vibrations and the entropy of its arrangements. The products apart have no energy here, so no rise to them is counted.", "°C": [200, 300, 400], "forward": {"rev-vdW-DF2_zero_point_change_to_the_top_eV": -0.04, "rev-vdW-DF2_prefactor_over_the_top_at_300_°C_per_s": "1.8e+12", "log10_rate_constant_per_s": {"rev-vdW-DF2": [8.4, 9.1, 9.6], "r²SCAN+rVV10": [8.2, 8.9, 9.5], "optB88-vdW": [7.8, 8.6, 9.1], "RPBE": [6.4, 7.4, 8.1], "range": [2.0, 1.7, 1.5], "range_without_RPBE": [0.6, 0.5, 0.5]}}, "from_the_gas": {"about": "Of an ideal gas that is trapped at every collision, and then either leaves or takes this step, on 15 sites a nm². It assumes a free way to where the path begins, which may be a ready hole in the layer, so the real chance may be orders of magnitude lower.", "collisions_per_site_and_s_at_10_Pa": [5200.0, 4700.0, 4400.0], "log10_chance_per_collision_if_the_way_in_is_free": {"rev-vdW-DF2": [0.0, 0.0, 0.0], "r²SCAN+rVV10": [0.0, 0.0, 0.0], "optB88-vdW": [0.0, 0.0, 0.0], "RPBE": [-3.8, -4.2, -4.4], "range": [3.8, 4.2, 4.4], "range_without_RPBE": [0.0, 0.0, 0.0]}}}, "in_rev-vdW-DF2": {"apart": {"Ru(tmm)(CO)3*": "Ru to 3 Ru; C to 3 Ru; H to 1 Ru; C to 1 Ru (×2)"}, "along_the_path": {"before": {"eV_against_the_top_on_the_structures_mesh": -0.32, "parting_Ru1–C9_Å": 2.2, "bonded": "Ru to 3 Ru; C to 1 Ru (×2); C to 3 Ru; O to 1 Ru"}, "top": {"eV_against_the_top_on_the_structures_mesh": 0.0, "parting_Ru1–C9_Å": 2.18, "bonded": "Ru to 3 Ru; C to 2 Ru; H to 1 Ru (×2); C to 3 Ru; O to 1 Ru; C to 1 Ru"}, "after": {"eV_against_the_top_on_the_structures_mesh": -0.45, "parting_Ru1–C9_Å": 2.15, "bonded": "Ru to 3 Ru; C to 2 Ru; H to 1 Ru; C to 1 Ru (×2); C to 3 Ru; O to 1 Ru"}}, "at_the_top": {"bonds_to_the_slab_Å": {"Ru1–Ru(s)": [2.62, 2.7, 3.02], "C2–Ru(s)": [2.18, 2.42], "H3–Ru(s)": [1.97], "H7–Ru(s)": [1.96], "C14–Ru(s)": [2.06, 2.11, 2.27], "O15–Ru(s)": [2.2], "C16–Ru(s)": [2.04]}, "own_bonds_Å": {"C2–H3": 1.15, "Ru1–C5": 2.28, "C2–C5": 1.48, "Ru1–C6": 2.49, "C5–C6": 1.43, "Ru1–C9": 2.18, "C5–C9": 1.43, "Ru1–C12": 1.89, "C12–O13": 1.15, "Ru1–C14": 2.22, "C14–O15": 1.26, "Ru1–C16": 2.02, "C16–O17": 1.2}, "bader_charge_e": -1.0, "bader_charges_e": {"Ru1": 0.61, "C2": -0.24, "C5": -0.04, "C6": -0.2, "C9": -0.12, "C12": 0.96, "O13": -1.1, "C14": 0.35, "O15": -1.05, "C16": 0.69, "O17": -1.11}, "work_function_eV": {"the_layer_alone": 5.31, "with_it": 4.98}, "wavenumbers_cm-1": "126i 51 52 72 91 93 122 156 174 185 193 217 281 292 336 369 378 387 393 406 443 454 462 470 485 529 590 642 681 788 845 903 941 975 988 1070 1176 1254 1295 1341 1351 1431 1446 1691 1993 2439 2525 2952 3029 3077 3109", "to_the_nearest_spectators_Å": ["H3–H(l) 2.20", "H4–H(l) 2.58", "H4–H(l) 2.75"], "structure_Å": "Ru1 0.00 0.00 2.21; C2 2.66 -1.85 1.89; H3 2.91 -2.97 1.94; H4 3.52 -1.33 2.33; C5 1.45 -1.69 2.73; C6 0.29 -2.47 2.44; H7 0.47 -3.47 1.95; H8 -0.53 -2.56 3.16; C9 1.39 -0.68 3.75; H10 2.28 -0.06 3.89; H11 0.84 -0.90 4.66; C12 -0.95 0.62 3.72; O13 -1.51 1.06 4.63; C14 -2.07 -0.10 1.41; O15 -2.99 -0.66 2.06; C16 0.93 1.78 1.98; O17 1.47 2.63 2.63; Ru(s) -0.84 -0.99 -0.07; Ru(s) 1.89 -0.97 0.06; Ru(s) 0.53 1.46 0.00; Ru(s) 3.16 -3.27 0.00; Ru(s) 0.43 -3.28 0.00; Ru(s) -3.60 -0.96 -0.03; Ru(s) -2.19 1.44 0.05; H(l) 4.58 -4.09 1.02; H(l) 4.54 0.68 1.06; H(l) 5.93 -1.75 1.05"}}, "notes": ["On the clean face, the reactants are still whole on both sides of the saddle, so it only changes how they're bound."], "doubts": ["Some of these results are doubtful; see the notes after them."], "notes_on_the_results": {"doubts": ["In rev-vdW-DF2 1 of 5 starts of Ru(tmm)(CO)3* didn't stay as they were. The lowest of those became Ru(tmm)(CO)2* + CO*, 0.20 eV below the given state, which may be short-lived.", "In rev-vdW-DF2 1 of 5 starts of Ru(tmm)(CO)3* on the clean face didn't stay as they were. The lowest of those became Ru(tmm)(CO)2* + CO*, 0.20 eV below the given state, which may be short-lived."]}, "run_times": ["a search for a fragment's layers with the learned potential PET-MAD (138 atoms): 2,236 s on 16 vCPUs (AMD EPYC).", "anneals by molecular dynamics, and relaxations with a learned potential, and not DFT (112 atoms): 96 s on one shared H100.", "relaxations with a learned potential, and not DFT (112 atoms): 1 s on one shared H100.", "rev-vdW-DF2 relaxation of a slab in our DFT code, 4 runs (112 atoms): 59 to 76 s each on 16 vCPUs (AMD EPYC).", "rev-vdW-DF2 single point on a slab in our DFT code, with a search for lower electronic states, 4 runs (112 to 129 atoms): 41 to 1,317 s each on 16 vCPUs (AMD EPYC).", "a search for a fragment's poses with the learned potential PET-MAD (117 atoms): 906 s on 16 vCPUs (AMD EPYC).", "a search for a step's saddles with the learned potential PET-MAD, 3 runs (117 to 129 atoms): 2,198 to 5,171 s each on 16 vCPUs (AMD EPYC).", "a search for a fragment's poses among spectators with the learned potential PET-MAD (129 atoms): 807 s on 16 vCPUs (AMD EPYC).", "rev-vdW-DF2 search for a saddle and its ends in our DFT code, with the learned potential PET-MAD choosing the steps (129 atoms): 14,812 s on 16 vCPUs (AMD EPYC).", "r²SCAN+rVV10 single point on a slab in our DFT code, with a search for lower electronic states, 2 runs (112 to 129 atoms): 263 to 715 s each on 16 vCPUs (AMD EPYC).", "optB88-vdW single point on a slab in our DFT code, with a search for lower electronic states, 2 runs (112 to 129 atoms): 121 to 164 s each on 16 vCPUs (AMD EPYC).", "RPBE single point on a slab in our DFT code, with a search for lower electronic states, 2 runs (112 to 129 atoms): 62 to 138 s each on 16 vCPUs (AMD EPYC).", "rev-vdW-DF2 force constants of an adsorbate by finite differences in our DFT code, 3 runs (129 atoms): 1,644 to 1,969 s each on 16 vCPUs (AMD EPYC)."]}